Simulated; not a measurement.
{"formula": "Y3Pt", "space_group": "Pnma", "property": "surface energy and work function", "of": {"face": "(0 0 1)", "termination": "Pt, with Y at 0.55 Å beneath it as cut"}, "method": {"name": "r²SCAN on a slab", "program": "dft", "known_error": "In our r²SCAN tests on four faces of Fe and Ni, work functions were 0.25 to 1.0 eV too low, and Fe's mean surface energy matched measurement; other magnets' are untested."}, "notes": ["The slab was started in the crystal's magnetic order, and no other was tried at the face.", "The surface stress is rough: in our test on one face of a metal, it went from 0.8 to 1.9 N/m with the mesh and the thickness.", "The cut breaks 14.4 Y–Y (3.61 to 3.64 Å) and 11.6 Y–Pt (2.79 to 3.44 Å) bonds per nm², for the two new faces together.", "The slab is bare and stoichiometric. A learned potential (PET-OMat) chose its cut and starting positions, from which r²SCAN relaxed it. A reconstruction may have been missed, and no other thickness was tried.", "The values leave out spin–orbit coupling."], "caution": "The crystal's structure or ground state is in some doubt; see the notes after the results.", "values": {"surface_energy_J_per_m2": 1.2, "work_function_eV": 3.35, "tensile_surface_stress_averaged_over_directions_N_per_m": -0.4, "outer_atoms_move_out_from_slab_middle_A": {"Pt": -0.71}}, "structure": {"cell": {"a": 7.088, "b": 9.77, "c": 6.479}, "sites": [["Y", "4c", 0.03, 0.25, 0.1381], ["Y", "8d", 0.1729, 0.064, 0.6799], ["Pt", "4c", 0.3825, 0.25, 0.9466]], "relaxed_in": "r²SCAN", "starting_structure": "a calculated one from the Materials Project", "slab": {"atoms": 32, "thickness_A": 13.0, "surface_cell": {"a": 7.09, "b": 9.77, "gamma": 90.0}}}, "ground_state": {"method": "r²SCAN", "program": "dft", "energy_above_hull_meV_per_atom": 0, "magnetic_order": "ferromagnetic"}, "notes_on_the_results": {"notes": ["The remaining notes are on the crystal's structure and ground state.", "DFT often gives a metal weak moments that the real one lacks, so this one's may not be real."]}, "run_times": {"this_property": ["The learned potential PET-OMat, first guess at the structure, which DFT may not use (16 atoms): 12 s on 4 vCPUs (AMD EPYC).", "The learned potential PET-OMat, screening and relaxations of candidate slabs, 3 runs (at most 96 atoms): from 44 s (1 face) to 4.8 min (14 faces) on 16 vCPUs, summing to 6.3 min.", "r²SCAN relaxation in a fixed cell, 3 runs (32 atoms, spin-polarised, cell with vacuum): from 2.9 min (36 k-points, 4 steps) to 4.2 min (24 k-points, 5 steps) on 16 vCPUs (AMD EPYC), summing to 10 min.", "r²SCAN single point, 6 runs (spin-polarised): from 91 s (16 atoms, 504 k-points) to 4.4 min (32 atoms, 54 k-points, cell with vacuum) on 16 vCPUs (AMD EPYC), summing to 16 min.", "Together these used 8.8 vCPU-hours.", "These runs were for 3 cuts of its faces together."]}}